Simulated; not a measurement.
{"formula": "RbOH", "space_group": "P2_1/m", "property": "electric field gradients and quadrupole couplings", "method": {"name": "r²SCAN", "program": "dft", "known_error": "In our tests on 74 crystals, 83 quadrupole couplings of various elements lay typically 10% from the measured ones, and within 25% four times in five, though small ones can be far off."}, "notes": ["The gradients are for atoms at rest. Vzz is the tensor's principal value of largest size. A coupling is the size of eQVzz/h, for the isotope's tabulated quadrupole moment Q (Stone, IAEA, INDC(NDS)-0833, 2021).", "Our tests had no ²H. Where water or a CH₃, NH₃ or NH₄ group turns, a measured coupling is an average, and can be far smaller.", "The remaining notes are on the crystal's structure and ground state.", "A real form can lie above another if it is made at high pressure or temperature. DFT can also misrank two forms, as r²SCAN puts rutile above anatase, and hcp Co above bcc.", "The gap in r²SCAN is typically 20 to 30% too narrow, by our tests."], "caution": "The crystal's structure or ground state is in some doubt; see the notes after the results.", "structure": {"cell": {"a": 4.157, "b": 4.181, "c": 5.968, "beta": 103.64}, "sites": [["Rb", "2e", 0.1746, 0.25, 0.2877], ["O", "2e", 0.323, 0.25, 0.7678], ["H", "2e", 0.4761, 0.25, 0.9165]], "relaxed_in": "r²SCAN", "starting_structure": "a calculated one from the Materials Project"}, "values": {"sites": {"Rb": {"Vzz_1e21_V_per_m2": 3.25, "asymmetry": 0.2, "Vzz_axis": "towards a neighbouring O", "isotope": "87Rb", "quadrupole_coupling_size_MHz": 10.5, "highest_NQR_line_MHz": 5.29}, "O": {"Vzz_1e21_V_per_m2": 14.7, "asymmetry": 0.01, "isotope": "17O", "quadrupole_coupling_size_MHz": 9.11, "highest_NQR_line_MHz": 2.73}, "H": {"Vzz_1e21_V_per_m2": 4.74, "asymmetry": 0.02, "isotope": "2H", "quadrupole_coupling_size_MHz": 0.327, "highest_NQR_line_MHz": 0.247}}}, "ground_state": {"method": "r²SCAN", "program": "dft", "energy_above_hull_meV_per_atom": 16, "magnetic_order": "none"}, "notes_on_the_results": {"notes": ["The remaining notes are on the crystal's structure and ground state.", "The crystal lies 16 meV per atom above another structure of this formula, one from the Materials Project in space group Cmc2_1."]}, "run_times": {"this_property": ["r²SCAN single point with electric field gradients (6 atoms, 400 k-points): 8 s on 4 vCPUs (AMD EPYC)."]}}